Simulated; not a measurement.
{"formula": "Mg4Se3S", "space_group": "Pmn2_1", "property": "point defect", "of": {"defect": "S vacancy"}, "method": {"name": "DD-RSH-CAM supercell at one k-point, with the atoms held where r²SCAN+rVV10 left them after a search in PBEsol, and corrected for its size", "program": "VASP 6.6.1, with our DFT code for the band gap and the permittivities, and pydefect 0.10.1 for the correction", "known_error": "Seven anion vacancies' levels were 0.2 eV from measured ones on average."}, "notes": ["Charges from +2 to −4 were calculated, in a supercell of 48 atoms whose images lie 9.8 Å apart. There, at one mean-value k-point, away from Γ, VASP relaxed 20 defect structures with PBEsol, and then, with r²SCAN+rVV10, the best at each charge that the defect held. A relaxation stops, often at its first step in the second functional, once it is predicted to gain under 4 meV more in the first or 8 meV in the second, and that gain is counted. One that runs out of steps may have up to 50 meV left. The size correction (after Kumagai and Oba) uses a static permittivity of 6.4 to 7.0 by axis.", "Only the nearest neighbours are listed, so longer bonds may be left out.", "The remaining notes are on the crystal's structure and ground state.", "The gap in r²SCAN+rVV10 is typically 20 to 30% too narrow, by our tests."], "caution": "Some of these results are doubtful; see the notes after them.", "structure": {"cell": {"a": 8.323, "b": 7.207, "c": 6.699}, "sites": [["Mg", "2a", 0, 0.1541, 0], ["Mg", "2a", 0, 0.8302, 0.4823], ["Mg", "4b", 0.2429, 0.6712, 0.0006], ["Se", "2a", 0, 0.163, 0.6161], ["Se", "4b", 0.2492, 0.3322, 0.1167], ["S", "2a", 0, 0.8316, 0.1162]], "relaxed_in": "r²SCAN+rVV10", "starting_structure": "a calculated one from the Alexandria database"}, "values": {"host_band_gap_eV": 4.81, "stable_charges": [2, 0, -1], "further_charges_may_be_stable": true, "transition_levels": [{"charges": "+2/0", "above_valence_band_eV": 2.74, "below_conduction_band_eV": 2.07}, {"charges": "0/-1", "above_valence_band_eV": 4.62, "below_conduction_band_eV": 0.19}]}, "ground_state": {"method": "r²SCAN+rVV10", "program": "our DFT code", "energy_above_hull_meV_per_atom": 29, "magnetic_order": "none"}, "notes_on_the_results": {"notes": ["VASP then ran DD-RSH-CAM on six of the defect's structures and on the perfect cell, with the atoms held. Those are the states that were stable in r²SCAN or might become so, and the hybrid hasn't tested any other charge. The valence-band top is the perfect cell's highest level, moved by r²SCAN's step from its k-point to the true top, and the gap of 4.8 eV is DD-RSH-CAM's by our DFT code. DD-RSH-CAM's share of exact exchange falls from 100% at short range to 24% at long range, which is the inverse of the crystal's electronic permittivity, and is half way between at 0.4 Å.", "As the Fermi level rises through the gap, the defect's charge goes from +2 to 0, then −1. (+2/0) lies 2.74 eV above the valence-band top and 2.07 eV below the conduction-band bottom. It takes more than one electron at once (negative U), and there the charge +1 lies 0.13 eV higher. (0/−1) lies 4.62 eV above the valence-band top and 0.19 eV below the conduction-band bottom.", "Counting from the valence-band top, the study from r²SCAN+rVV10's energies, in HSE06's gap of 3.9 eV, has (+2/0) at 1.97 eV. That puts (+2/0) 1.89 eV below HSE06's conduction-band bottom.", "At a charge of +2, one Mg atom nearby moves 1.3 Å away from the site, and then has 3 Se at 2.50 Å and 1 S at 2.72 Å, while one other Mg atom moves 0.7 Å away from the site. At a charge of 0, its 4 nearest Mg (at first 2.45 Å away) move about 0.25 Å inwards. At a charge of −1, with one unpaired electron and 62% of the atoms' spin on four Mg and one Se, its 4 nearest Mg (at first 2.45 Å away) move about 0.35 Å inwards.", "The study in r²SCAN has these doubts, which the hybrid hasn't tested. With the Fermi level at the valence-band top, Se on S's site and a distant vacancy of Se together cost 0.5 eV less, so there this vacancy may turn into such a pair.", "The remaining notes are on the crystal's structure and ground state.", "Learned potentials relaxed some other structures of this formula and put them higher, and DFT didn't calculate them, so one may still be lower."]}, "run_times": {"this_property": ["Our DFT code, r²SCAN DFPT permittivity and Born charges with their ground state (16 atoms, 24 k-points, further k-points of its own for the field's response): 23 s on 16 vCPUs (AMD EPYC).", "Our DFT code, RPA@r²SCAN dielectric matrix at one q-point with its ground state (16 atoms, 2 k-points, 1,676 empty bands, 150 eV screening cutoff): 72 s on 16 vCPUs (AMD EPYC).", "Our DFT code, DD-RSH-CAM single point (16 atoms, 3×3×3 k-mesh): 68 s on 16 vCPUs (AMD EPYC).", "Our DFT code, r²SCAN single point, 2 runs (16 atoms): 16 s (24 k-points) and 39 s (96 k-points) on 4 vCPUs (AMD EPYC).", "Our DFT code, r²SCAN single point with band energies (16 atoms, 24 k-points, bands at 72 k-points): 21 s on 16 vCPUs (AMD EPYC).", "Our DFT code, r²SCAN single point with band energies, 3 runs (16 atoms): from 16 s (24 k-points, bands at 5 k-points) to 25 s (54 k-points, bands at 4 k-points) on 4 vCPUs (AMD EPYC), summing to 60 s.", "Our DFT code, HSE06 single point (16 atoms, 3×3×3 k-mesh): 69 s on 16 vCPUs (AMD EPYC).", "Our DFT code, r²SCAN DFPT Γ-point phonons, permittivity and Born charges with their ground state (16 atoms, 24 k-points, further k-points of its own for the field's response): 83 s on 16 vCPUs (AMD EPYC).", "pydefect, finite-size charge corrections, 27 runs: 2 to 3 s each on 4 vCPUs, summing to 63 s.", "Its runs, timed or not, include those on the perfect crystal, and the semilocal search for the defect's structures."]}}